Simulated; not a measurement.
{"formula": "Pt3O4", "space_group": "Pm-3n", "property": "phonon-limited electrical resistivity", "method": {"name": "An attempt at harmonic phonons and their coupling to the electrons by linear response in r²SCAN, without spin–orbit coupling", "program": "dft", "known_error": "In our tests, several metals that have been made had an imaginary phonon in PBEsol, and of the 48 that didn't, three had one in r²SCAN."}, "structure": {"cell": {"a": 5.594}, "sites": [["Pt", "6c", 0.25, 0, 0.5], ["O", "8e", 0.25, 0.25, 0.25]], "relaxed_in": "r²SCAN", "starting_structure": "a measured one from the Crystallography Open Database"}, "values": {"resistivity_300K_microohm_cm": null}, "ground_state": {"method": "r²SCAN", "program": "dft", "energy_above_hull_meV_per_atom": 0, "magnetic_order": "none"}, "notes_on_the_results": {"notes": ["No value is given. In r²SCAN it has an imaginary harmonic phonon, of 8.6i meV at Γ. The crystal may distort, or be held by its atoms' own motion, or the functional may be wrong. In that phonon, O has 100% of the atoms' mean square displacement. Of the mean square motion between O and its nearest neighbours (Pt), nearly all is across the bonds. The run stops at the first phonon past about 2.5i meV, so any that it hadn't reached may be more strongly imaginary. Spin–orbit coupling is left out, which may matter with Pt."]}, "run_times": {"this_property": ["r²SCAN single point, 2 runs (14 atoms): 6 s (54 k-points) and 13 s (500 k-points) on 4 vCPUs (AMD EPYC).", "r²SCAN relaxation (14 atoms, 256 k-points, 2 steps): 12 s on 4 vCPUs (AMD EPYC).", "r²SCAN DFPT electron–phonon coupling with its ground state, Boltzmann resistivity and Eliashberg equations, stopped early after an imaginary phonon (14 atoms, 6×6×6 k-mesh, 2×2×2 q-mesh): 76 s on 60 vCPUs (AMD EPYC).", "Together these used 78 vCPU-minutes."]}}